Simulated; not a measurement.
{"formula": "SrCu2O2", "space_group": "I4_1/amd", "property": "relaxed structure and ground state", "method": {"name": "optB88-vdW", "program": "VASP 6.6.1", "in_general": "The crystal is relaxed with density functional theory in VASP, a plane-wave PAW code, using optB88-vdW, a nonlocal van der Waals functional, with spin. DFT starts from a learned potential's guess (PET-MAD or PET-OMat) where that lies near the starting structure, and from the starting structure too where the guess goes far. A few collinear magnetic orders are tried wherever a moment survives, and the relaxation keeps the starting symmetry unless such an order lowers it. All this is at 0 K, for perfectly ordered crystals, without zero-point energy, spin–orbit coupling or a Hubbard U. VASP gives the energies, forces and stresses, and our own optimiser moves the atoms and the cell, with the stress corrected for the finite cutoff."}, "values": {"volume_Å3_per_atom": 14.84, "density_g_per_cm3": 5.52, "formation_energy_eV_per_atom": -1.596, "band_gap_eV": 1.91, "least_direct_gap_eV": 1.91, "magnetic_order": "none"}, "structure": {"origin_choice": 2, "cell": {"a": 5.486, "c": 9.866}, "sites": [["Sr", "4a", 0, 0.75, 0.125], ["Cu", "8d", 0, 0, 0.5], ["O", "8e", 0, 0.25, 0.1237]], "relaxed_in": "optB88-vdW", "starting_structure": "a calculated one from the Materials Project", "before_relaxation": {"space_group": "I4_1/amd", "origin_choice": 2, "cell": {"a": 5.451, "c": 9.829}, "sites": [["Sr", "4a", 0, 0.75, 0.125], ["Cu", "8d", 0, 0, 0.5], ["O", "8e", 0, 0.25, 0.1248]]}}, "notes_on_the_results": {"notes": ["Relaxed SrCu₂O₂: space group I4_1/amd, 10 atoms in the primitive cell, 14.84 Å³ per atom, 5.52 g/cm³", "Neighbours: Sr has 6 O (2 at 2.45 and 4 at 2.74 Å) [SrO₆ octahedron, uneven bonds]. Cu has 2 O at 1.85 Å (180° apart) and 2 Cu at 2.74 Å. O has 2 Cu at 1.85 Å (95° apart) and 3 Sr (1 at 2.45 and 2 at 2.74 Å). The shortest Sr–Cu distance is 3.31 Å and Sr–Sr 3.69 Å.", "Formation energy: −1.596 eV per atom, from fcc Sr (space group Fm-3m), fcc Cu (space group Fm-3m) and O₂ molecules.", "Magnetism: no moments survive from a start with parallel spins.", "Band gap (optB88-vdW): 1.91 eV, direct, at Γ."]}, "run_times": {"this_calculation": ["VASP, optB88-vdW single point, 2 runs (10 atoms): 40 s (32 k-points, spin-polarised, light settings) and 54 s (147 k-points) on 16 vCPUs.", "The learned potential PET-OMat, finite-difference Hessian to precondition DFT's relaxation (10 atoms): 7 s on 4 vCPUs (Intel Xeon).", "VASP, optB88-vdW relaxation (10 atoms, 32 k-points, 3 steps): 1.8 min on 16 vCPUs (AMD EPYC).", "VASP, optB88-vdW single point with band energies (10 atoms, 75 k-points, bands at 64 k-points): 78 s on 16 vCPUs (AMD EPYC).", "Together these used 75 vCPU-minutes."]}}